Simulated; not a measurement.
{"step": "Hf(CH3O)* → Hf* + CH3O*", "face": "HfN(100)", "about": "Part of a network of reactions for the thermal atomic layer deposition of HfN on itself. The slab was cut from the crystal at rev-vdW-DF2's lattice (a = 4.529 Å), and is 6.9 Å thick, with its lowest 50% of atoms held and Hf and N outermost. In rev-vdW-DF2 it had the lowest surface energy of 6 endings with the film's own formula, of 6 low-index faces that aren't polar, each in its smallest cell. In rev-vdW-DF2's tests of this slab with Cl, CO and an adatom, a finer k-mesh than the energies' moved an energy of adsorption by up to 0.02 eV (1.1%), a wider cell (where the site was the same) by 0.01 eV (0.6%), and more held layers by 0.07 eV (3.0%), where the percentages are of those energies' mean size. Its low work function can bring the program's warning of density in the vacuum, but 7.5 Å more vacuum moved the energies of NH₃, NH₂ and Br by at most 0.001 eV (0.1% of their binding). Vibrations are taken on a rigid slab, so by the reduced mass the stretch of a bond to one of its N, other than H's, can be a quarter or more too low.", "method": "Plane-wave PAW DFT in our DFT code. rev-vdW-DF2 made the structures and vibrations, from starts that learned potentials proposed, and r²SCAN+rVV10, optB88-vdW and RPBE are single points on those structures. optB88-vdW is close kin to rev-vdW-DF2, so their agreement shows little, and RPBE has no dispersion, so it binds large fragments too weakly. A star marks what is adsorbed. Each fragment is alone in its cell on a clean face, where a film that grows is crowded and rough. Energies are electronic, with no zero-point energy unless they say so. The slab is Hf40N40, with its lowest 40 atoms held, in a cell of 1.03 nm² by 25 Å, with a dipole correction. Its k-mesh is 2×2 shifted for structures and 3×3 for energies, which are extrapolated from a Gaussian smearing of 0.2 eV. Each energy had a search for lower electronic states. rev-vdW-DF2's also tested for a magnet, and the other methods have spin only where it found one. Wavenumbers are with the slab held still, so by the reduced mass the stretch of a bond to one of its atoms is too low, by up to about half where that atom is much the lighter. Reactants and products are each at their lowest found, and apart, from runs that aren't among those timed here. Atoms count as bonded within 1.22 times the sum of their covalent radii plus 0.1 Å, and hollows of different stacking aren't told apart.", "search": "The learned potential PET-MAD began 18 scans and 40 guesses with the bonds half made, and refined the lowest, which it also tried at 24 other places. Another learned potential climbed from 32 copies of the lowest tops. DFT tried 1 of the lowest paths, and a lower one may exist. Moves between sites and conformers are taken to be faster than the step. One calculator jumped between all these structures, which is the likely cause of any warning on its trajectory's energy.", "known_errors": ["Against 15 barriers of small molecules on Ru, Rh, Ir and NiAl, derived from measurements (three are those of functionals that match molecular beams, one of them RPBE), the mean absolute error was 0.41 eV (46% of the mean size) in rev-vdW-DF2, 0.50 (55%) in r²SCAN+rVV10, 0.35 (39%) in optB88-vdW and 0.16 (18%) in RPBE. On average rev-vdW-DF2 put the 7 from the gas 0.56 eV (77%) too low, the 5 splittings on the surface 0.29 eV (31%) too low and the 3 recombinations 0.28 eV (22%) too high. In rev-vdW-DF2, 29 differences between them of over 0.2 eV (0.87 on average) were 58% off, and 86% had the right sign. So rev-vdW-DF2 missed our pass mark (0.2 eV and 25%, with differences under 50% off and 85% right in sign). RPBE met it. Trends between faces are barely tested. No measured case had a halogen, a precursor or a large ligand, or was on Mo or a silicide.", "In all 26 whole reactions that were checked against tabulated enthalpies (of metal halides, carbonyls and RuO₄), all four methods put the way from the gaseous precursor to the film too far uphill, by a mean 1.6 to 1.9 eV a molecule (47% to 57% of the mean size). Their spread doesn't show this error, and how it's shared among the steps is unknown.", "A random 162 steps were searched again on PET-MAD alone, about three times as hard and from another seed. In rev-vdW-DF2 its top was over 0.1 eV lower (about 14% of a typical barrier) in 24, and that much higher in 11. Only 10 of the lower ones were converged saddles that lead to the products, and those were at most 0.5 eV lower.", "As a test of the program alone, VASP made r²SCAN+rVV10 single points on the same structures for 1099 steps of smaller fragments without spin. Its barriers differed from our DFT code's by a mean 0.004 eV (0.6% of their mean size), and by at most 0.03."], "outcome": "The top is a saddle that was converged on DFT's forces, with a negative curvature along its mode. DFT relaxations from its two sides gave the structures before and after it. Those could stop at 0.05 eV/Å, so either may be a shelf and no true minimum.", "top_above_the_reactants_eV": {"rev-vdW-DF2": 1.35, "r²SCAN+rVV10": 1.39, "optB88-vdW": 1.3, "RPBE": 1.29, "range": "0.10 eV, 8% of their mean size (0.09 eV without RPBE)"}, "reaction_energy_eV": {"rev-vdW-DF2": 0.83, "r²SCAN+rVV10": 0.78, "optB88-vdW": 0.77, "RPBE": 0.6, "range": "0.23 eV, 31% of their mean size (0.06 eV without RPBE)", "signs": "agree"}, "rates": {"about": "By transition-state theory, at kT/h over the highest in free energy of the top and the two sides, with no tunnelling, diffusion or count of equivalent paths. Where two fragments meet, a constant is per site, and is to be multiplied by both coverages. The adsorbate's atoms vibrate harmonically on a rigid slab, with imaginary modes and those under 50 cm⁻¹ raised to that, which understates the entropy of what is loosely bound.", "°C": [200, 300, 400], "forward": {"rev-vdW-DF2_zero_point_change_to_the_top_eV": -0.03, "rev-vdW-DF2_prefactor_over_the_top_at_300_°C_per_s": "2.5e+12", "log10_rate_constant_per_s": {"rev-vdW-DF2": [-1.7, 0.8, 2.5], "r²SCAN+rVV10": [-2.1, 0.5, 2.2], "optB88-vdW": [-1.1, 1.2, 2.9], "RPBE": [-1.1, 1.3, 2.9], "range": [1.0, 0.8, 0.7], "range_without_RPBE": [1.0, 0.7, 0.7]}}, "backward": {"rev-vdW-DF2_zero_point_change_to_the_top_eV": -0.01, "rev-vdW-DF2_prefactor_over_the_top_at_300_°C_per_s": "2.5e+11", "log10_rate_constant_per_s": {"rev-vdW-DF2": [6.0, 6.9, 7.6], "r²SCAN+rVV10": [5.0, 6.1, 6.9], "optB88-vdW": [5.8, 6.8, 7.5], "RPBE": [4.2, 5.4, 6.3], "range": [1.8, 1.5, 1.3], "range_without_RPBE": [1.0, 0.8, 0.7]}}}, "in_rev-vdW-DF2": {"apart": {"Hf(CH3O)*": "Hf to 4 Hf and 1 N; O to 1 Hf", "Hf*": "Hf to 4 Hf and 1 N", "CH3O*": "O to 1 Hf"}, "along_the_path": {"before": {"eV_against_the_top_on_the_structures_mesh": -1.29, "parting_Hf1–O6_Å": 2.06, "bonded": "Hf to 4 Hf and 1 N; O to 1 Hf"}, "top": {"eV_against_the_top_on_the_structures_mesh": 0.0, "parting_Hf1–O6_Å": 3.36, "bonded": "Hf to 4 Hf and 1 N; O to 2 Hf"}, "after": {"eV_against_the_top_on_the_structures_mesh": -0.15, "parting_Hf1–O6_Å": 3.87, "bonded": "Hf to 4 Hf and 1 N; O to 2 Hf"}}, "at_the_top": {"bonds_to_the_slab_Å": {"Hf1–N(s)": [2.08], "Hf1–Hf(s)": [3.02, 3.07, 3.1, 3.11], "O6–Hf(s)": [2.16, 2.71]}, "own_bonds_Å": {"C2–H3": 1.12, "C2–H4": 1.11, "C2–H5": 1.11, "C2–O6": 1.41}, "bader_charge_e": -0.46, "bader_charges_e": {"Hf1": 0.29, "C2": 0.52, "H3": -0.05, "H4": -0.01, "H5": -0.04, "O6": -1.19}, "work_function_eV": {"clean": 2.87, "with_it": 2.87}, "d_band_centre_of_the_bonded_atoms_when_clean_eV": 1.44, "moment_of_the_cell_μB": 1.21, "largest_move_of_a_slab_atom_Å": 0.23, "wavenumbers_cm-1": "101i 63 68 120 138 146 151 254 348 1029 1115 1140 1398 1428 1431 2764 2850 2913", "structure_Å": "Hf1 0.00 0.00 2.01; C2 3.54 -1.67 2.87; H3 4.05 -2.57 2.45; H4 4.18 -1.26 3.67; H5 2.60 -2.03 3.35; O6 3.28 -0.71 1.88; Hf(s) 2.15 -1.11 0.08; Hf(s) -0.93 -2.15 -0.03; Hf(s) 1.10 1.97 -0.06; Hf(s) -2.01 0.93 -0.04; N(s) 0.08 -0.09 -0.06; Hf(s) 5.07 -0.12 -0.06"}}, "run_times": ["a search for a fragment's poses with the learned potential PET-MAD (86 atoms): 403 s on 16 vCPUs (Intel Xeon).", "a search for a step's saddles with the learned potential PET-MAD (86 atoms): 2,009 s on 16 vCPUs (Intel Xeon).", "rev-vdW-DF2 search for a saddle and its ends in our DFT code, with the learned potential PET-MAD choosing the steps (86 atoms): 768 s on 16 vCPUs (AMD EPYC).", "rev-vdW-DF2 relaxation of a slab in our DFT code (80 atoms): 41 s on 16 vCPUs (AMD EPYC).", "rev-vdW-DF2 single point on a slab in our DFT code, with a search for lower electronic states, 3 runs (80 to 86 atoms): 50 to 641 s each on 16 vCPUs (AMD EPYC, Intel Xeon).", "r²SCAN+rVV10 single point on a slab in our DFT code, with a search for lower electronic states, 2 runs (80 to 86 atoms): 185 to 1,676 s each on 16 vCPUs (AMD EPYC).", "optB88-vdW single point on a slab in our DFT code, with a search for lower electronic states, 2 runs (80 to 86 atoms): 68 to 1,133 s each on 16 vCPUs (AMD EPYC, Intel Xeon).", "RPBE single point on a slab in our DFT code, with a search for lower electronic states, 2 runs (80 to 86 atoms): 60 to 550 s each on 16 vCPUs (AMD EPYC, Intel Xeon).", "searches for saddles and their ends with a learned potential, and not DFT (86 atoms): 26 s on one shared H100.", "rev-vdW-DF2 force constants of an adsorbate by finite differences in our DFT code (86 atoms): 2,364 s on 16 vCPUs (Intel Xeon)."]}